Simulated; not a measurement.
{"material": "amorphous In₂O₃", "defect": "interstitial Cl", "method": "These results are calculated by density functional theory, in the hybrid HSE06 unless a key names another functional. The film is modelled by 6 periodic cells, with no surface, which were chosen from 8 for a low energy and a wide gap. First the learned potential PET-MAD-S 1.6 quenched them from the melt at about 60 K/ps, with springs to keep hot anions from pairing. r²SCAN then aged each by keeping whichever of over 100 local disturbances lowered it, and r²SCAN+rVV10 relaxed it to zero stress. Plain r²SCAN then relaxed its atoms once more. Each site is a random hollow of a cell. The film only relaxes about the defect, and isn't melted or annealed with it, so an impurity that was there during growth may be bonded otherwise. The search can move the defect by a bond or more, and to another place at each charge. Our plane-wave PAW DFT code relaxed each charge at fixed volume and spin, first in r²SCAN (500 eV) from distorted starts and from the neighbouring charges' structures, and then in HSE06 (450 eV) from the best of those, and at some sites also from the bond that two holes make in the cell with nothing added, at the k-point (¼, ¼, ¼), with Γ too for the band edges. Spin–orbit coupling and zero-point motion are left out. Charged cells have Kumagai and Oba's correction, and vertical levels that of Gake et al., both in our own code, with the film's dielectric constants from perturbation theory in r²SCAN, at Γ in one to three of its cells. A carrier that is trapped away from the defect gets a point charge of its own, even in a neutral cell. Where such a neutral has one pair and no spin, the defect's point charge is shifted by the dipole of the ions' moves. With a distant carrier the correction is rough, and can be off by more than the error stated below.", "known_error": "In our tests, mostly on vacancies, H and main-group guests in oxides and nitrides, a site's thermodynamic level in HSE06 moved by 0.05 eV in VASP at the same structures (root mean square), by 0.2 in a cell four times as large, and by 0.2 with 60% more starts, which moved a mean of six sites by 0.1. Most hardly moved, and a few by 1 eV or more. Those starts moved HSE06's vertical levels by 0.4 eV, and formation energies in both HSE06 and r²SCAN by 0.2, apart from two sites in Si₃N₄. Where we compared them, HSE06's gaps of such cells lay from about 1.5 eV under measured ones (SiO₂ and AlN) to about 1 over (Nb₂O₅), so whether a level near an edge is in a real film's gap isn't settled.", "check_against_measurements": "In HSE06, eleven vertical levels in amorphous oxides were 0.9 eV from measured absorption, photoemission and detrapping energies (root mean square), which misses our bar of 0.6, though an absorption also has the attraction that these leave out. The error in a change was 1.2 eV, against 2.1 for predicting none. HSE06's thermodynamic levels in two silicate glasses failed against redox potentials in melts: under 80% of pairs were in order, and changes were worse than predicting none. A melt compensates each charge and these cells don't, and the errors follow the defect's charge, by about 1 eV for each unit.", "definitions": "A level is the Fermi level at which two relaxed charges are equal in energy, whatever barrier lies between them. A vertical level keeps the atoms of its first charge, and has no attraction between electron and hole. Each method's edges are its own highest filled and lowest empty levels of the same cell with nothing added. They can be tail states, and they and the film's own traps can lie on the miscoordinated atoms that a fast quench leaves. U is the level at which a charge gains an electron less that at which it loses one. It is given only at sites where every carrier is on or beside the defect, so its mean needn't be the difference of the mean levels. A carrier counts as spread if under about half of it lies in a sphere of 15 atoms' volume. So small a cell can't hold a shallow, hydrogen-like state. A state with no unpaired electron is spin-restricted. Some vertical levels' final states were also tried with two unpaired electrons, of parallel or opposed spins, and the lowest that is on or beside the defect counts. Each method has its own state of each charge, which is the lowest that it found before any correction, except that one with a spread carrier has to be 0.7 eV lower to count, and one with a carrier trapped elsewhere 0.5 eV. Charges that weren't tried can be lower, as the film itself can trap further carriers. A bond is any contact within 0.45 Å of the covalent radii's sum that no third atom bridges at over 80°. But two cations, or two anions, that have two N or O neighbours in common count as bonded only if they share a filled orbital near the gap. Formation energies have the Fermi level at the method's own valence edge, and exchange atoms with Cl₂ molecules. They leave out what the glass itself gained, where undoing the defect shows a gain. An atom's spin or share is that in its Voronoi cell. Where a state lists contacts between the film's cations, two that have an N or O neighbour in common appear only if they share a filled orbital near the gap. A real bond can be missing from that list.", "charges_tried": ["+1", "0", "−1"], "site": "2 of 6", "place_angstrom": [1.41, 9.68, 7.78], "the_host_cells_atoms_by_number_of_bonds_in_r2scan": {"In": {"5": 19, "6": 22, "7": 1}, "O": {"3": 18, "4": 45}}, "structure_before_relaxing_made_from_the_r2scan_host": {"lattice_angstrom": [[11.011, 0.068, -0.165], [0.068, 11.144, -0.133], [-0.165, -0.133, 11.095]], "positions_angstrom": {"In1": [7.03, -0.02, 6.07], "In2": [4.35, 1.04, 2.38], "In3": [1.5, 3.74, 6.11], "In4": [4.07, 0.59, 5.66], "In5": [9.76, 1.9, 5.85], "In6": [2.06, 3.99, 1.46], "In7": [8.96, 6.76, 9.19], "In8": [4.43, 3.68, 4.16], "In9": [1.28, 1.37, 3.25], "In10": [10.32, 9.56, 10.02], "In11": [4.22, 0.92, 9.65], "In12": [7.34, 2.62, 3.41], "In13": [8.69, 1.76, 9.04], "In14": [-0.02, 4.13, 9.11], "In15": [7.25, 8.34, 1.1], "In16": [4.7, 8.83, 3.57], "In17": [3.18, 4.11, 9.5], "In18": [10.09, 4.4, 3.82], "In19": [7.63, 0.73, 0.72], "In20": [4.25, 5.98, 6.35], "In21": [1.49, 9.85, 4.96], "In22": [9.9, 9.94, 6.85], "In23": [6.92, 6.03, 3.45], "In24": [5.56, 6.45, 9.33], "In25": [1.92, 6.56, 4.07], "In26": [0.68, 6.75, 7.15], "In27": [6.13, 3.58, 0.26], "In28": [6.62, 7.95, 6.31], "In29": [1.81, 6.92, 10.54], "In30": [9.26, 10.92, 3.19], "In31": [5.74, 3.12, 7.5], "In32": [9.79, 3.22, 0.81], "In33": [9.64, 7.81, 4.27], "In34": [10.13, 6.5, 1.19], "In35": [7.06, 9.64, 9.37], "In36": [8.12, 4.97, 6.66], "In37": [1.24, 9.05, 1.87], "In38": [1.43, 0.95, 7.62], "In39": [1.14, 0.89, 10.77], "In40": [4.53, 5.98, 1.22], "In41": [3.15, 8.77, 7.74], "In42": [4.33, 9.76, 0.11], "O43": [5.11, 10.19, 2.05], "O44": [9.52, 5.24, 10.54], "O45": [8.65, 11.01, 9.92], "O46": [2.85, 0.16, 3.95], "O47": [2.54, 7.28, 6.13], "O48": [4.61, 4.86, 8.09], "O49": [2.59, 8.57, 3.64], "O50": [8.52, 7.2, 2.42], "O51": [8.08, 10.14, 1.71], "O52": [0.18, 7.49, 3.02], "O53": [2.35, 1.99, 9.32], "O54": [7.79, 3.33, 7.94], "O55": [5.53, 1.05, 7.16], "O56": [5.88, -0.08, 10.57], "O57": [8.72, 9.61, 4.87], "O58": [3.71, 6.19, 10.29], "O59": [3.35, 0.65, 0.51], "O60": [6.16, 1.99, 1.69], "O61": [5.39, 7.1, 4.83], "O62": [9.91, 8.45, 8.28], "O63": [7.83, 2.53, 10.87], "O64": [9.98, 5.62, 7.68], "O65": [8.27, 4.38, 2.69], "O66": [6.4, 5.63, 0.02], "O67": [8.12, 6.62, 5.2], "O68": [0.27, 2.66, 4.56], "O69": [1.69, 4.87, 7.91], "O70": [3.0, 2.7, 2.93], "O71": [0.55, 10.55, 0.57], "O72": [0.06, 2.7, 7.42], "O73": [5.48, 9.96, 5.2], "O74": [7.41, 9.51, 7.35], "O75": [1.59, 7.82, 8.71], "O76": [5.72, 7.46, 2.23], "O77": [2.99, 4.85, 5.04], "O78": [5.36, 1.8, 4.26], "O79": [8.74, 3.63, 5.21], "O80": [0.32, 10.54, 3.27], "O81": [2.81, 2.13, 6.41], "O82": [2.68, 5.85, 2.25], "O83": [4.92, 7.66, 7.63], "O84": [0.08, 0.13, 6.09], "O85": [0.31, 5.56, 5.18], "O86": [8.73, 0.65, 7.25], "O87": [5.87, 4.4, 5.75], "O88": [5.76, 8.32, 10.48], "O89": [10.94, 4.69, 1.92], "O90": [8.12, 1.07, 4.62], "O91": [10.43, 2.46, 10.0], "O92": [9.04, 1.66, 2.17], "O93": [0.21, 7.83, 0.25], "O94": [3.97, 3.93, 0.47], "O95": [3.68, 10.12, 9.2], "O96": [0.08, 8.41, 5.86], "O97": [0.82, 2.22, 1.38], "O98": [8.41, 8.28, 10.51], "O99": [1.36, 4.76, 10.62], "O100": [7.26, 6.47, 7.96], "O101": [0.39, 10.95, 8.88], "O102": [2.91, 8.42, 0.78], "O103": [5.14, 2.74, 9.5], "O104": [5.55, 4.65, 2.72], "O105": [2.72, 10.44, 6.56], "Cl106": [1.41, 9.68, 7.78]}}, "gap_in_hse06_ev": 2.09, "gap_in_r2scan_ev": 1.08, "levels": [{"charges": "+1/0", "above_valence_edge_in_hse06_ev": 2.36, "below_conduction_edge_in_hse06_ev": -0.27, "above_valence_edge_in_r2scan_ev": 1.47, "notes_on_hse06": ["Here it lies above the conduction edge, so charge 0 is at best metastable."]}, {"charges": "0/−1", "above_valence_edge_in_hse06_ev": 1.37, "below_conduction_edge_in_hse06_ev": 0.72, "above_valence_edge_in_r2scan_ev": 0.69}, {"charges": "+1/−1", "above_valence_edge_in_hse06_ev": 1.86, "below_conduction_edge_in_hse06_ev": 0.23, "above_valence_edge_in_r2scan_ev": 1.08}], "vertical_levels": [{"from_charge": "0", "to_charge": "+1", "above_valence_edge_in_hse06_ev": -0.14, "below_conduction_edge_in_hse06_ev": 2.23, "notes_on_hse06": ["Here it lies within the valence band."]}], "u_by_charge_in_hse06_ev": {"0": -0.99}, "states_in_hse06": [{"charge": "+1", "unpaired_electrons": 0, "carriers": "on or beside the defect", "lowest_of_the_charges_tried_at_fermi_levels": "below 1.86 eV", "formation_energy_in_hse06_ev": -0.15, "formation_energy_in_r2scan_ev": 0.28, "correction_included_in_hse06_ev": 0.32, "bonds_of_the_added_Cl": "O at 1.73, O at 2.09, In at 2.71, In at 2.88 Å", "new_bonds_between_anions": ["O101–Cl106 at 1.73 Å"], "unpaired_electrons_tried_in_either_method": [0, 2], "starts": {"HSE06": 1, "r²SCAN": 16}, "largest_force_ev_per_angstrom": 0.012, "relaxed_positions_of_atoms_that_moved_over_0.15_angstrom": {"In10": [9.8, 9.44, 10.46], "In11": [4.1, 0.97, 9.75], "In22": [9.74, 9.84, 6.91], "In26": [0.8, 6.66, 7.11], "In28": [6.72, 7.81, 6.37], "In35": [6.52, 9.92, 9.11], "In36": [8.27, 4.94, 6.73], "In38": [1.49, 1.07, 7.54], "In39": [1.04, 0.96, 10.9], "In41": [3.32, 8.77, 7.61], "O44": [9.59, 5.11, 10.55], "O45": [8.37, 10.93, 9.86], "O50": [8.46, 7.2, 2.6], "O51": [8.29, 10.12, 1.56], "O56": [5.74, 0.05, 10.74], "O59": [3.23, 0.54, 0.5], "O62": [9.59, 8.56, 8.55], "O71": [0.32, 10.59, 0.6], "O75": [1.82, 7.64, 8.69], "O84": [0.07, 0.05, 6.22], "O88": [5.93, 8.38, 10.45], "O95": [4.23, 10.08, 8.99], "O96": [0.02, 8.36, 6.01], "O98": [8.59, 7.75, 11.0], "O101": [0.43, 11.19, 8.94], "O102": [2.89, 8.57, 0.74], "Cl106": [1.09, 9.59, 8.92]}}, {"charge": "0", "unpaired_electrons": 1, "carriers": "on or beside the defect", "formation_energy_in_hse06_ev": 2.21, "formation_energy_in_r2scan_ev": 1.75, "bonds_of_the_added_Cl": "In at 2.58, In at 2.71 Å", "atoms_with_most_spin": [{"atom": "O101", "spin": 0.67, "from_the_added_atom_angstrom": 2.3, "bonds": "In at 2.24, In at 2.27 Å"}, {"atom": "Cl106", "spin": 0.26}], "other_minima": [{"uncorrected_energy_over_this_in_hse06_ev": 0.09, "unpaired_electrons": 1, "carriers": "some trapped elsewhere in the film"}, {"uncorrected_energy_over_this_in_hse06_ev": 0.28, "unpaired_electrons": 1}], "unpaired_electrons_tried_in_either_method": [1], "starts": {"HSE06": 3, "r²SCAN": 15}, "largest_force_ev_per_angstrom": 0.028, "relaxed_positions_of_atoms_that_moved_over_0.15_angstrom": {"In1": [7.04, -0.07, 5.92], "In10": [9.9, 9.48, 10.28], "In11": [3.99, 0.92, 9.78], "In27": [6.06, 3.5, 0.14], "In32": [9.68, 3.36, 0.78], "In35": [6.48, 9.95, 9.09], "In39": [0.94, 0.94, 10.92], "O45": [8.31, 10.9, 9.84], "O53": [2.15, 1.87, 9.37], "O56": [5.68, 0.06, 10.77], "O59": [3.23, 0.55, 0.59], "O62": [9.84, 8.47, 8.47], "O71": [0.16, 10.64, 0.66], "O75": [1.87, 7.46, 8.58], "O88": [5.91, 8.39, 10.45], "O95": [4.33, 10.08, 8.92], "O98": [8.62, 7.83, 10.93], "O101": [-0.2, 11.14, 8.69], "O103": [4.97, 2.67, 9.42], "Cl106": [1.6, 9.97, 9.43]}}, {"charge": "−1", "unpaired_electrons": 0, "lowest_of_the_charges_tried_at_fermi_levels": "above 1.86 eV", "formation_energy_in_hse06_ev": 3.58, "formation_energy_in_r2scan_ev": 2.44, "correction_included_in_hse06_ev": -0.13, "bonds_of_the_added_Cl": "In at 2.55, In at 2.67, In at 2.81 Å", "unpaired_electrons_tried_in_either_method": [0], "starts": {"HSE06": 2, "r²SCAN": 11}, "largest_force_ev_per_angstrom": 0.028, "relaxed_positions_of_atoms_that_moved_over_0.15_angstrom": {"In1": [7.05, -0.14, 5.93], "In4": [4.05, 0.7, 5.52], "In7": [9.28, 6.71, 9.17], "In10": [9.8, 9.45, 10.67], "In21": [1.28, 9.74, 5.08], "In22": [10.03, 10.09, 7.33], "In28": [6.84, 7.73, 6.41], "In35": [6.7, 9.91, 9.11], "In37": [1.33, 9.12, 1.99], "In39": [0.99, 0.85, 10.72], "In41": [3.81, 9.1, 7.19], "In42": [4.46, 9.68, 0.3], "O43": [5.27, 10.23, 2.19], "O44": [9.63, 5.07, 10.57], "O45": [8.38, 11.02, 9.87], "O46": [2.91, 0.22, 3.76], "O47": [2.61, 7.39, 6.35], "O49": [2.6, 8.58, 3.82], "O50": [8.5, 7.16, 2.58], "O51": [8.43, 10.07, 1.36], "O52": [0.18, 7.6, 3.27], "O55": [5.69, 1.23, 6.73], "O56": [5.71, -0.1, 10.84], "O57": [8.45, 9.56, 4.52], "O59": [3.29, 0.47, 0.49], "O62": [9.48, 8.77, 8.75], "O64": [9.98, 5.45, 7.56], "O67": [8.19, 6.51, 5.26], "O69": [1.83, 4.77, 7.86], "O73": [5.21, 9.95, 5.34], "O74": [7.45, 9.48, 7.2], "O75": [0.44, 6.84, 9.15], "O78": [5.34, 1.88, 4.11], "O83": [5.1, 7.57, 7.62], "O88": [5.92, 8.39, 10.44], "O93": [0.35, 7.85, 0.63], "O95": [4.84, 10.49, 8.35], "O96": [-0.1, 8.42, 6.16], "O98": [8.63, 7.64, 10.98], "O99": [1.46, 4.65, 10.63], "O100": [7.42, 6.42, 8.08], "O101": [0.29, 11.13, 8.79], "O102": [3.04, 8.41, 1.03], "O105": [2.62, 10.59, 6.43], "Cl106": [2.43, 9.16, 9.33]}}]}